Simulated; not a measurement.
{"guest": "Al", "face": "ε-TaN(10-11)", "about": "Al in place of N, from the face inwards. That bears on whether it gathers at the face of a growing film of TaN, or is buried in it. The face was cut from the crystal with a = 5.21, c = 2.91 Å, with N outermost.", "method": "Plane-wave PAW DFT in VASP 6.6.1, with its usual datasets at 450 eV. rev-vdW-DF2 made the structures, from the proposals of the learned potential PET-MAD. RPBE, BEEF-vdW and r²SCAN+rVV10 are single points on those, with all lengths scaled to each one's own lattice. The face is an ideal one, in a small cell with no other defect, and energies are electronic unless they say otherwise. The slab is Ta45N45, 11.6 Å thick with its lowest 33 atoms held, in a cell of 0.84 nm² by 25.2 Å. Its k-mesh is 2×2 shifted for structures and 4×4 shifted for energies, which are extrapolated from a Gaussian smearing of 0.2 eV, and have a dipole correction. The slab's runs have no spin, and each state was tested for a magnet from one start in rev-vdW-DF2. Against rev-vdW-DF2's, lengths are +0.8% in RPBE, +0.4% in BEEF-vdW, -0.2% in r²SCAN+rVV10. The guest is counted from solid Al, and the atom that it replaces from NH3 less 3/2 H2, in the gas, which needn't be in equilibrium with this compound.", "search": "One N atom was replaced in each of 4 of its planes. At each site, PET-MAD relaxed 32 starts up to 1.5 Å off the site, and DFT the lowest one or two that stayed within 2.4 Å of it and left the other atoms on theirs. Any structure in which whole planes of the film had slid was set aside, even if lower, since these values are for the unfaulted film. The guest may be lower between the atoms, on top of the face, or where a neighbour has filled the site, none of which is sought here, and nor is any barrier.", "known_errors": ["Our check against measurements, mostly quoted ones, had only lone atoms in pure metals, with no halogen and only two on a lattice site. It added the interstitials' zero-point energies. For the deepest H's energy against the enthalpy of solution in the bulk, in 14 cases (H), rev-vdW-DF2 was off by a mean 0.11 eV (24% of their mean size), and by 21% in the changes between them, which met our mark. The first figure is 42% in RPBE, 52% in BEEF-vdW and 23% in r²SCAN+rVV10. For the face's state against the deepest, beside the enthalpy of segregation, in 15 cases (C, S, Si and H), rev-vdW-DF2 was off by a mean 0.29 eV (23% of their mean size), and by 56% in the changes between them, which missed our mark. The first figure is 25% in RPBE, 25% in BEEF-vdW and 30% in r²SCAN+rVV10. Those on a lattice site were off by 0.70 eV (50%) and 0.75 eV (79%), against measurements that we had marked beforehand as weak.", "In random samples, the differences between a case's states and tops moved by a mean 0.01 eV (1% of their mean size) and at most 0.10 eV, in 174 cases, with two more k-points each way in rev-vdW-DF2. Lone atoms' formation energies then moved by a mean 0.01 eV (1% of their mean size) and at most 0.14 eV, in 171 cases. The Bader charges' grid wasn't tested.", "Our DFT code, a second code with its own datasets, differed on the energies between states and tops by a mean 0.02 eV (1% of their mean size) and at most 0.14 eV, in 122 cases, and in r²SCAN+rVV10 by a mean 0.02 eV (1% of their mean size) and at most 0.15 eV, in 122 cases. It didn't repeat the formation energies.", "On lattice sites, a larger slab moved those differences in rev-vdW-DF2 by a mean 0.11 eV (13% of their mean size) and at most 0.53 eV, in 18 cases, and the formation energies by a mean 0.09 eV (5% of their mean size) and at most 0.59 eV, in 20 cases.", "Between the atoms, a larger slab moved those differences in rev-vdW-DF2 by a mean 0.08 eV (4% of their mean size) and at most 0.37 eV, in 9 cases, and the formation energies by a mean 0.05 eV (4% of their mean size) and at most 0.20 eV, in 9 cases.", "With three times the starts, on the same potential, 1 of 119 states and 1 of 15 tops were new or over 0.05 eV lower."], "sites": [{"site_under_the_outermost_atoms_Å": 0.0, "the_guest_lies": "beside or over the vacancy, rather than in it", "formation_energy_eV": {"rev-vdW-DF2": 2.03, "RPBE": 1.81, "BEEF-vdW": 2.07, "r²SCAN+rVV10": 2.17, "range": "0.36 eV, 18% of their mean size", "signs": "agree"}, "energy_over_that_at_4.8_Å_eV": {"rev-vdW-DF2": -6.09, "RPBE": -5.51, "BEEF-vdW": -5.67, "r²SCAN+rVV10": -6.35, "range": "0.84 eV, 14% of their mean size", "signs": "agree"}, "in_rev-vdW-DF2": {"move_off_the_site_Å": 1.98, "height_over_the_clean_face's_outermost_atoms_Å": 0.91, "nearest_neighbours_Å": {"N": [2.02], "Ta": [2.84, 2.86, 2.89]}, "bader_charge_e": 0.4, "largest_move_of_a_film_atom_Å": 0.12, "it_and_its_neighbours_Å": "Al 0.00 0.00 0.91; N -0.54 0.76 -0.89; Ta -1.30 -1.19 -1.31; Ta 1.11 2.23 -0.50; Ta 1.99 -1.08 -0.89"}}, {"site_under_the_outermost_atoms_Å": 0.8, "the_guest_lies": "beside or over the vacancy, rather than in it", "formation_energy_eV": {"rev-vdW-DF2": 1.32, "RPBE": 0.94, "BEEF-vdW": 1.23, "r²SCAN+rVV10": 1.37, "range": "0.43 eV, 35% of their mean size", "signs": "agree"}, "energy_over_that_at_4.8_Å_eV": {"rev-vdW-DF2": -6.81, "RPBE": -6.38, "BEEF-vdW": -6.51, "r²SCAN+rVV10": -7.14, "range": "0.76 eV, 11% of their mean size", "signs": "agree"}, "in_rev-vdW-DF2": {"move_off_the_site_Å": 1.62, "height_over_the_clean_face's_outermost_atoms_Å": 0.63, "nearest_neighbours_Å": {"N": [1.98], "Ta": [2.69, 2.72]}, "bader_charge_e": 0.49, "largest_move_of_a_film_atom_Å": 0.2, "it_and_its_neighbours_Å": "Al 0.00 0.00 0.63; N 0.41 -1.84 0.04; Ta -1.16 -1.42 -1.34; Ta 1.38 2.04 -0.51"}}, {"site_under_the_outermost_atoms_Å": 2.4, "the_guest_lies": "in the site", "formation_energy_eV": {"rev-vdW-DF2": 6.71, "RPBE": 6.06, "BEEF-vdW": 6.41, "r²SCAN+rVV10": 7.03, "range": "0.97 eV, 15% of their mean size", "signs": "agree"}, "energy_over_that_at_4.8_Å_eV": {"rev-vdW-DF2": -1.41, "RPBE": -1.26, "BEEF-vdW": -1.33, "r²SCAN+rVV10": -1.49, "range": "0.23 eV, 17% of their mean size", "signs": "agree"}, "in_rev-vdW-DF2": {"move_off_the_site_Å": 0.52, "height_over_the_clean_face's_outermost_atoms_Å": -1.98, "nearest_neighbours_Å": {"N": [2.02], "Ta": [2.36, 2.39, 2.41, 2.56, 2.57, 2.71]}, "bader_charge_e": 1.4, "largest_move_of_a_film_atom_Å": 0.66, "it_and_its_neighbours_Å": "Al 0.00 0.00 -1.98; N 0.33 0.62 -0.09; Ta 1.67 0.48 -3.58; Ta 0.48 -1.41 -0.12; Ta -1.31 1.80 -1.07; Ta -0.46 -2.38 -2.81; Ta -1.94 0.22 -3.66; Ta 2.03 1.48 -0.99"}}, {"site_under_the_outermost_atoms_Å": 4.8, "the_guest_lies": "in the site", "formation_energy_eV": {"rev-vdW-DF2": 8.13, "RPBE": 7.32, "BEEF-vdW": 7.74, "r²SCAN+rVV10": 8.52, "range": "1.20 eV, 15% of their mean size", "signs": "agree"}, "in_rev-vdW-DF2": {"move_off_the_site_Å": 0.36, "height_over_the_clean_face's_outermost_atoms_Å": -4.61, "nearest_neighbours_Å": {"Ta": [2.31, 2.38, 2.38, 2.49, 2.52], "N": [2.64, 2.82]}, "bader_charge_e": 1.16, "largest_move_of_a_film_atom_Å": 0.42, "it_and_its_neighbours_Å": "Al 0.00 0.00 -4.61; Ta 1.71 0.56 -6.06; Ta -1.23 1.74 -3.56; Ta 0.41 -1.21 -2.60; Ta -0.46 -2.36 -5.26; Ta -1.95 0.33 -6.16; N 0.51 1.08 -2.26; N 1.41 -2.40 -4.18"}}], "doubts": ["Some of these results are doubtful; see the notes after them."], "notes_on_the_results": {"doubts": ["The state at 0.0 Å isn't the lowest that was found. A structure with the guest over 2.4 Å from the site lies 0.20 eV lower, in rev-vdW-DF2 on the structures' mesh, and such structures weren't sought for themselves.", "The state at 2.4 Å isn't the lowest that was found. A structure with one of the film's atoms moved by over 1.5 Å lies 0.75 eV lower, in rev-vdW-DF2 on the structures' mesh, and such structures weren't sought for themselves."]}, "run_times": ["rev-vdW-DF2 single points on a crystal at several volumes in VASP, 2 runs (1 to 6 atoms): 364 to 472 s each on 16 vCPUs (AMD EPYC).", "RPBE single points on a crystal at several volumes in VASP, 2 runs (1 to 6 atoms): 19 to 100 s each on 16 vCPUs (AMD EPYC).", "BEEF-vdW single points on a crystal at several volumes in VASP, 2 runs (1 to 6 atoms): 347 to 478 s each on 16 vCPUs (AMD EPYC).", "r²SCAN+rVV10 single points on a crystal at several volumes in VASP, 2 runs (1 to 6 atoms): 100 to 345 s each on 16 vCPUs (AMD EPYC, Intel Xeon).", "a search with the learned potential PET-MAD, 5 runs (90 atoms): 71 to 113 s each on 16 vCPUs (AMD EPYC, Intel Xeon).", "rev-vdW-DF2 relaxation of a slab in VASP, with the learned potential PET-MAD choosing the steps, 9 runs (90 atoms): 694 to 1,220 s each on 16 vCPUs (AMD EPYC, Intel Xeon).", "rev-vdW-DF2 single point on a slab in VASP, with Bader's charges by critic2, 5 runs (90 atoms): 964 to 1,457 s each on 16 vCPUs (AMD EPYC, Intel Xeon).", "RPBE, BEEF-vdW and r²SCAN+rVV10 single points on a slab in VASP, 5 runs (90 atoms): 3,219 to 5,870 s each on 16 vCPUs (AMD EPYC, Intel Xeon).", "rev-vdW-DF2 test for spin in VASP, 5 runs (90 atoms): 1,100 to 1,818 s each on 16 vCPUs (AMD EPYC, Intel Xeon).", "rev-vdW-DF2 relaxation of a molecule, and its single points in four functionals, in VASP, 2 runs (2 to 4 atoms): 132 to 197 s each on 16 vCPUs (AMD EPYC, Intel Xeon)."]}